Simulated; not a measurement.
{"formula": "K2Eu(CO3)2", "space_group": "R-3m", "property": "magnetic ordering temperature, exchange couplings and magnons", "method": {"name": "r²SCAN+U (U = 5.4 eV on Eu) linear response, with a classical Monte Carlo", "program": "The DFT code and UppASD 6.0.2", "known_error": "In our tests its ordering temperature was within a fifth of the measured one for two antiferromagnetic insulators of Eu, but up to nearly twice it for two ferromagnetic ones and for MnF₂, and 14 to 41% too low for 9 of 12 insulators of 3d elements."}, "notes": ["These values belong to the calculated collinear order, which may well not be the real one, and another order would have others.", "The spins are turned slightly, with all the electrons free to relax, and the energy is mapped on E = −Σ J e·e over pairs of unit vectors, so a positive J favours parallel spins.", "The response is on a k-mesh of 128 points, with 122 empty bands and a smearing of 0.05 eV.", "The remaining notes are on the crystal's structure and ground state.", "r²SCAN can make the volume of a compound of divalent Eu 5% too small.", "r²SCAN puts europium's filled 4f states too high, so the real gap may be much wider than r²SCAN's.", "r²SCAN can choose the wrong magnetic order, or give one to a crystal that really has none."], "caution": "Some of these results are doubtful; see the notes after them.", "values": {"curie_temperature_K": null}, "structure": {"cell": {"a": 5.457, "c": 18.963}, "sites": [["K", "6c", 0, 0, 0.204], ["Eu", "3a", 0, 0, 0], ["C", "6c", 0, 0, 0.4178], ["O", "18h", 0.1364, 0.8636, 0.582]], "relaxed_in": "r²SCAN", "starting_structure": "a calculated one, made by putting other elements into a structure from the Materials Project or the Crystallography Open Database and relaxing it with the learned potential PET-OMat"}, "ground_state": {"method": "r²SCAN", "program": "dft", "energy_above_hull_meV_per_atom": 10, "magnetic_order": "ferromagnetic", "kind_of_order_is_decided_in_this_method": false}, "notes_on_the_results": {"notes": ["In this calculation it is an insulator. Its spins are Eu 6.99 μB, with what they induce around them.", "No coupling reaches 0.01 meV, so its spins are as good as free, and there are no values.", "In our tests this response put near neighbours' couplings up to about 4 meV too far in favour of the order that it started from. With couplings as weak as these, that can decide whether the order is stable, and raise its temperature and its magnons' energies and speeds.", "The remaining notes are on the crystal's structure and ground state.", "The magnetic order is undecided, since the lowest states are too close to rank with confidence.", "The gap depends on the order: in r²SCAN and on the same k-points, another state, with opposed spins and no net moment, has a gap that is 0.09 eV wider."]}, "run_times": {"this_property": ["r²SCAN+U single point (11 atoms, 108 k-points, spin-polarised, light settings): 21 s on 4 vCPUs (Intel Xeon).", "r²SCAN+U single point with exchange couplings (11 atoms, 128 k-points, spin-polarised): 1.7 min on 16 vCPUs (Intel Xeon).", "Together these used 28 vCPU-minutes."]}}